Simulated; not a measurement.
{"formula": "Y2AuAl2", "space_group": "C2/m", "property": "optical response and colour of a metal", "method": {"name": "r²SCAN", "program": "dft", "known_error": "In our tests on 21 metals, its reflectance near 633 nm missed the measured one by 4 percentage points in the median, but by 19 to 28 in copper, TiN and AuAl₂, and in an earlier test by 38 in VN."}, "notes": ["The spectrum is that of independent particles, without local fields or spin–orbit coupling. The free electrons' damping isn't calculated, but taken as 0.1 eV. The transitions between bands are smeared by 0.1 eV, and their lifetimes, which would smooth peaks and dips, are left out.", "A reflectance is a flat surface's at normal incidence, and the colour is that of its mirror reflection in daylight. They and ε are means over polarisations. The film is free-standing and has that mean ε, and the sunlight is AM1.5G. The sphere is far smaller than the wavelength, and a value for a range is a mean over photon energy.", "r²SCAN puts the filled d bands of Au too high, so any transitions from them begin too low, in a true metal by some tenths of an eV.", "The lowest plasmon is taken as the first energy at which ε₁ rises through zero with an ε₂ under 2, or under 5 if that zero is sharp. The strongest peak of energy loss can lie far higher. Over 8 eV ε₁ often grazes zero, so the plasmon can be many eV wide, and another zero could have counted. Its energy hasn't been tested against measurement."], "structure": {"cell": {"a": 10.73, "b": 4.466, "c": 10.667, "beta": 117.58}, "sites": [["Y", "4i", 0.0069, 0, 0.3279], ["Y", "4i", 0.1851, 0, 0.1079], ["Au", "4i", 0.2732, 0, 0.6593], ["Al", "4i", 0.3545, 0, 0.4447], ["Al", "4i", 0.481, 0, 0.1146]], "relaxed_in": "r²SCAN", "starting_structure": "a calculated one from the Alexandria database"}, "values": {"unscreened_plasma_energy_of_free_electrons_eV": 2.75, "least_unscreened_plasma_energy_over_polarisations_eV": 2.06, "polarisation_of_plasmon_and_onset": "in the direction in which the crystal conducts best", "lowest_plasmon_eV": 13.26, "interband_onset_eV": null, "reflectance_percent": {"450 nm": 44, "550 nm": 49, "633 nm": 51, "650 nm": 53}, "permittivity_at_633_nm": {"ε1": -2.3, "ε2": 13}, "interband_ε2": {"0.5 eV": 64, "0.75 eV": 47, "1 eV": 37, "1.25 eV": 26, "1.5 eV": 21, "2 eV": 13, "3 eV": 9.1, "5 eV": 8.7}, "plasmonic_quality_−ε1/ε2_at_633_nm": 0.17, "colour_CIELAB": {"L*": 75, "a*": 1, "b*": 6, "C*": 6}, "sunlight_absorbed_by_an_opaque_piece_percent": 45, "daylight_through_a_10_nm_film_percent": 35, "width_of_hyperbolic_range_eV": 0.0, "absorption_of_a_small_sphere_in_water_um2_per_um3": {"400 to 700 nm": 22, "700 to 1350 nm": 6.3}, "mean_interband_ε2_from_800_to_2500_nm": 37}, "ground_state": {"method": "r²SCAN", "program": "dft", "energy_above_hull_meV_per_atom": 24, "magnetic_order": "none"}, "notes_on_the_results": {"notes": ["The free electrons' plasma energy is 2.75 eV (3.4 along b, 2.7 along a and 2.1 perpendicular to the ab plane). The plasmon is given for light polarised in the direction in which the crystal conducts best. That polarisation's ε₁ first rises through zero at 1.78 eV, but with an ε₂ of 13 that is too damped to count as a plasmon. The lowest zero that is sharp, or has little loss, is the plasmon at 13.26 eV.", "For light polarised in the direction in which the crystal conducts best, the ε₂ of the transitions between bands is already over 1 at 0.3 eV, the lowest energy that is looked at, so no onset is given. A clear window, in which it stays under 1 just above the plasmon, is looked for only where the plasmon lies under 5 eV.", "At 633 nm, by axis, ε is −5.4 + 13i at 4° from a, −3.6 + 13i nearly perpendicular to the ab plane and 2.2 + 13i along b. Depending on the polarisation, the reflectance runs from 44 to 56%, a contrast of 12 points.", "The absorption of a small sphere of it in water has no strong, clear peak between 0.5 and 5 eV, but rises to 55 μm² per μm³ by 5 eV. The sphere's plasmon needs ε₁ near −3.5 and a small ε₂.", "From 1.79 eV to 3.52 eV, ε₁ is negative for one polarisation and positive for another, and that is the widest of several such stretches. But to count as hyperbolic it has to be larger in size than ε₂ in both, and no such range is 0.05 eV wide. Within that stretch it comes nearest at 3.15 eV, where ε is −1.7 + 7.2i at 5° from a and 2.0 + 8.4i along b."]}, "run_times": {"this_property": ["r²SCAN single point with independent-particle optics (10 atoms, 288 k-points, 144-point k-mesh for the optics, 132 bands, k·p interpolation between the k-points): 31 s on 16 vCPUs (AMD EPYC)."]}}